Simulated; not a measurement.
{"property": "migration barrier of a dopant or an impurity", "host": "La2O3", "host_structure": "hexagonal", "guest": "P", "defect": "interstitial P", "charge": 5, "unpaired_electrons": 0, "choice_of_charge": "A rough first look in r²SCAN tried the charges +5, +3, +1 and −1. This one was taken as the lowest of those over part of the gap. It needn't be the stable one at a given Fermi level.", "definition": "The highest point of the lowest path that was found on which the guest can travel without end in at least one direction, counted from the defect's lowest form (a form is a relaxed local minimum), at a fixed charge and spin. As for diffusion in equilibrium, the path needn't pass through that form, though a guest that starts there has to get out of it first. The guest may take a host atom's site while that atom stays beside it (within 3.3 Å for the lowest form, unless the path has a lower one, and about 4.7 Å on the way, or 0.3 Å more in the larger cell). It leaves out the energy to form the defect, and any trapping at others.", "method": "Plane-wave PAW DFT in our DFT code, on the host's r²SCAN lattice, with the supercell fixed and all atoms free. Forms were relaxed from many starts and joined by climbing-image elastic bands, in r²SCAN at 420 eV, in 90 sites with one mean-value k-point. The search then went on from its low forms and hops in 240 sites with the Γ point. In all it took 133 relaxations and 122 bands in r²SCAN. r²SCAN's barrier is from single points on the deciding structures, at 520 eV with one mean-value k-point. HSE06's adds to each of those the change from r²SCAN to HSE06 in the 90-site cell, where both relaxed the forms and the bands. HSE06 had no search of its own. The barrier has no spin polarisation. Single points at 420 eV, with the searches' k-points, then tested the lowest form and the highest saddle against r²SCAN's triplet and, if that lay under 2.5 eV above, against a start with opposite spins. Warnings about magnetism can come from those. A charged cell has a uniform background, and no correction, which would nearly cancel in a barrier. There is no zero-point, thermal, spin–orbit or added dispersion term.", "known_errors": "Against measured barriers of interstitials, r²SCAN missed 13 in covalent semiconductors, mostly silicon, by 0.11 eV on average (at worst 0.75 too low); 5 of H, Li and He in TiO₂, SnO₂ and In₂O₃ by 0.42 eV on average (at worst 1.15 too low); and 10 loosely measured ones, most in nitrides, by 0.43 eV on average (at worst 1.15 too low). HSE06 did about as well. None was of a halogen or in HfO₂, ZrO₂ or Al₂O₃, and a measured barrier can include trapping or be along a harder direction. The search can miss a lower form or path. A second one, with other random starts and twice the effort, moved 3 of 97 barriers by over 0.1 eV. VASP, on the same structures, came within 0.02 eV of 18 r²SCAN barriers of closed-shell defects in hosts with a gap, on average, and 0.11 at worst.", "doubts": ["Some of these results are doubtful; see the notes after them."], "migration_barrier_eV": {"r2SCAN": 2.63, "HSE06": 2.56}, "r2SCAN_barrier_is_for_travel": "within the (0 0 1) plane", "directions": {"about": "These are r²SCAN's as relaxed, and those by extent count from form A. Directions and planes are in the conventional cell, and stand for their equivalents, which together may span more dimensions than one path does. All but the lowest had a lighter search, and so are upper bounds.", "r2SCAN_barriers_by_extent_of_travel_eV": {"within the (0 0 1) plane": 2.63, "in all three dimensions": 3.74}}, "path": {"about": "Structures and energies here are r²SCAN's as relaxed, before the final single points, and energies count from form A. A letter stands for all of a form's copies by symmetry, and a hop may be taken either way. Up to five of the lowest forms are listed, with those on the path. Other atoms than those named may lie well off their sites.", "forms": {"A": {"r2SCAN_energy_eV": 0.0, "is": "P 0.9 Å from a site of O. Nearest to the guest are 4 O at 1.52 to 1.55 Å."}, "B": {"r2SCAN_energy_eV": 0.22, "is": "P between the sites. Nearest to the guest are 4 O at 1.53 to 1.54 Å."}, "C": {"r2SCAN_energy_eV": 0.86, "is": "P between the sites. Nearest to the guest are 4 O at 1.54 Å."}, "D": {"r2SCAN_energy_eV": 0.97, "is": "P between the sites. Nearest to the guest are 4 O at 1.52 to 1.55 Å."}, "E": {"r2SCAN_energy_eV": 1.12, "is": "P between the sites, with a displaced La atom 3.1 Å from it. Nearest to the guest are 4 O at 1.52 to 1.56 Å."}}, "hops": [{"hop": 1, "between": ["B", "A"], "largest_moves": "P by 1.4 Å and O by 1.1 Å", "r2SCAN_energies_along_it_eV": [0.22, 0.26, 0.48, 1.48, 2.35, 2.63, 1.97, 1.09, 0.33, 0.07, 0.0], "is_the_highest": true}], "a_sequence_of_hops_that_repeats": [1, 1], "at_the_highest_saddle": "Nearest to the guest are 4 O at 1.56 to 1.70 Å and 1 O at 2.00 Å."}, "r2SCAN_as_relaxed_by_sites_in_the_supercell_eV": {"90": 2.68, "240": 2.62}, "structures": {"about": "The cells are the host's r²SCAN ones. The atoms are those within 4.5 Å of the guest, in Å from it, as r²SCAN relaxed them. The saddle needn't lie beside the lowest form.", "space_group": "P-3m1 (164)", "conventional_cell_ang": [[3.936, 0.0, 0.0], [-1.968, 3.408, 0.0], [0.0, 0.0, 6.124]], "supercell_ang": [[15.743, 0.0, 0.0], [-7.872, 13.634, 0.0], [0.0, 0.0, 18.372]], "lowest_form": ["P 0.00 0.00 0.00", "O 0.00 0.00 -1.52", "O -1.26 0.73 0.53", "O 0.00 -1.45 0.53", "O 1.26 0.73 0.53", "La 0.00 0.00 2.74", "La 2.17 1.25 -1.95", "La -2.17 1.25 -1.95", "La 0.00 -2.50 -1.95", "O -2.00 -1.15 3.08", "O 0.00 2.31 3.08", "O 2.00 -1.16 3.08", "O -3.86 0.10 -0.87", "O -1.84 -3.39 -0.87", "O -2.01 3.29 -0.87", "O 1.85 -3.39 -0.87", "O 2.02 3.29 -0.87", "O 3.86 0.10 -0.87", "O 0.00 2.44 -3.12", "O -2.11 -1.22 -3.12", "O 2.12 -1.22 -3.12", "La -3.95 -0.03 1.55", "La -2.00 -3.40 1.55", "La -1.95 3.44 1.55", "La 1.95 3.44 1.55", "La 2.00 -3.41 1.55", "La 3.95 -0.03 1.55"], "highest_saddle": ["P 0.00 0.00 0.00", "O 0.14 1.44 -0.58", "O 0.39 -0.03 1.52", "O -0.74 -1.00 -0.99", "O 1.53 -0.59 -0.46", "O -1.88 0.27 0.62", "La 0.81 0.03 -2.66", "La -1.48 -1.39 2.22", "La 0.65 2.48 1.85", "La 2.64 -1.12 1.74", "La -3.09 0.06 -1.60", "O -1.31 1.14 -3.19", "O -1.37 -3.29 0.93", "O -1.20 3.50 0.87", "O -1.46 1.37 3.33", "La -1.29 -3.41 -1.55", "O 0.65 -2.42 3.09", "La -1.33 3.45 -1.56", "O 0.83 -2.29 -3.20", "O -3.26 2.28 -0.88", "La -3.14 2.30 1.57", "O 2.65 1.22 3.04", "O 2.48 3.38 0.76", "O 2.64 -3.25 0.80", "O 2.76 1.25 -3.05"]}, "notes_on_the_results": {"doubts": ["The lowest form's or the saddle's largest moves, in the smaller cell and then in HSE06, add up to over 0.8 Å, so HSE06's value is less sure."]}, "warnings_in_any_run_including_those_set_aside": {"cutoff_below_recommended": "The cutoff of 420 eV is below the recommended 500 eV.", "lost_moment": "An atom or the cell lost its initial magnetic moment.", "changed_spin": "The magnetic moment of an atom or the cell changed by 0.0 Bohr magnetons between two SCF runs.", "neb_end_point": "The last end point has a residual force of 0.637 eV/Å, so the barrier from this end point is underestimated."}, "run_times": ["a first look at one charge, with several r²SCAN relaxations side by side, in our DFT code (91 atoms): 662 s on 16 vCPUs (AMD EPYC).", "a stretch of the search, which is many r²SCAN relaxations and elastic bands, in our DFT code, 5 runs (91 to 241 atoms): 2,660 to 6,858 s each on 16 vCPUs (AMD EPYC).", "r²SCAN single point, in our DFT code, 2 runs (91 atoms): 40 to 46 s each on 16 vCPUs (AMD EPYC).", "r²SCAN single point, at the higher cutoff and on the finer mesh, in our DFT code, 2 runs (241 atoms): 129 to 151 s each on 16 vCPUs (AMD EPYC).", "relaxations in r²SCAN and then in HSE06, in our DFT code (91 atoms): 128 s on 16 vCPUs (AMD EPYC).", "elastic bands in r²SCAN and then in HSE06, with their ends' relaxations, in our DFT code (91 atoms): 871 s on 16 vCPUs (AMD EPYC).", "HSE06 single point, in our DFT code (91 atoms): 82 s on 16 vCPUs (AMD EPYC).", "r²SCAN single points that test a closed shell against spin-polarised states, in our DFT code, 3 runs (91 to 241 atoms): 118 to 445 s each on 16 vCPUs (AMD EPYC)."]}